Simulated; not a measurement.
{"step": "CH3F* → CH3* + F*", "face": "NiSi(010)", "about": "Part of a network of reactions for the thermal atomic layer deposition of NiSi on itself. The slab was cut from the crystal at rev-vdW-DF2's lattice (a = 5.156, b = 3.364, c = 5.600 Å), and is 6.7 Å thick, with its lowest 40% of atoms held and Ni and Si outermost. In rev-vdW-DF2 its surface energy is 16% above that of the lowest face that was tried, (111), at chemical potentials midway between those of the film's equilibria with its two neighbouring solids. In rev-vdW-DF2's tests of this slab with Cl, CO and an adatom, a finer k-mesh than the energies' moved an energy of adsorption by up to 0.01 eV (0.9%), a wider cell (where the site was the same) by 0.05 eV (3.9%), and more held layers by 0.03 eV (2.3%), where the percentages are of those energies' mean size. Large adsorbates in the wide cell also shift the top atoms sideways, by up to 0.5 Å, which those tests don't cover. ", "method": "Plane-wave PAW DFT in our DFT code. rev-vdW-DF2 made the structures and vibrations, from starts that learned potentials proposed, and r²SCAN+rVV10, optB88-vdW and RPBE are single points on those structures. optB88-vdW is close kin to rev-vdW-DF2, so their agreement shows little, and RPBE has no dispersion, so it binds large fragments too weakly. A star marks what is adsorbed. Each fragment is alone in its cell on a clean face, where a film that grows is crowded and rough. Energies are electronic, with no zero-point energy unless they say so. The slab is Ni40Si40, with its lowest 32 atoms held, in a cell of 1.16 nm² by 22.5 Å, with a dipole correction. Its k-mesh is 2×2 shifted for structures and 3×3 shifted for energies, which are extrapolated from a Gaussian smearing of 0.2 eV. Each energy had a search for lower electronic states. rev-vdW-DF2's also tested for a magnet, and the other methods have spin only where it found one. Wavenumbers are with the slab held still, so by the reduced mass the stretch of a bond to one of its atoms is too low, by up to about half where that atom is much the lighter. Reactants and products are each at their lowest found, and apart, from runs that aren't among those timed here. Free molecules and solids were relaxed in rev-vdW-DF2 too, in cells and meshes of their own, and each method has one cutoff for them and the slab. Atoms count as bonded within 1.22 times the sum of their covalent radii plus 0.1 Å, and hollows of different stacking aren't told apart.", "search": "The learned potential PET-MAD began 18 scans and 40 guesses with the bonds half made, and refined the lowest, which it also tried at 24 other places. Another learned potential climbed from 32 copies of the lowest tops. DFT tried 3 of the lowest paths, and a lower one may exist. Moves between sites and conformers are taken to be faster than the step. One calculator jumped between all these structures, which is the likely cause of any warning on its trajectory's energy.", "known_errors": ["Against 15 barriers of small molecules on Ru, Rh, Ir and NiAl, derived from measurements (three are those of functionals that match molecular beams, one of them RPBE), the mean absolute error was 0.41 eV (46% of the mean size) in rev-vdW-DF2, 0.50 (55%) in r²SCAN+rVV10, 0.35 (39%) in optB88-vdW and 0.16 (18%) in RPBE. On average rev-vdW-DF2 put the 7 from the gas 0.56 eV (77%) too low, the 5 splittings on the surface 0.29 eV (31%) too low and the 3 recombinations 0.28 eV (22%) too high. In rev-vdW-DF2, 29 differences between them of over 0.2 eV (0.87 on average) were 58% off, and 86% had the right sign. So rev-vdW-DF2 missed our pass mark (0.2 eV and 25%, with differences under 50% off and 85% right in sign). RPBE met it. Trends between faces are barely tested. No measured case had a halogen, a precursor or a large ligand, or was on Mo or a silicide.", "A random 162 steps were searched again on PET-MAD alone, about three times as hard and from another seed. In rev-vdW-DF2 its top was over 0.1 eV lower (about 14% of a typical barrier) in 24, and that much higher in 11. Only 10 of the lower ones were converged saddles that lead to the products, and those were at most 0.5 eV lower.", "As a test of the program alone, VASP made r²SCAN+rVV10 single points on the same structures for 1099 steps of smaller fragments without spin. Its barriers differed from our DFT code's by a mean 0.004 eV (0.6% of their mean size), and by at most 0.03."], "outcome": "The top is a saddle that was converged on DFT's forces, with a negative curvature along its mode. DFT relaxations from its two sides gave the structures before and after it. Those could stop at 0.05 eV/Å, so either may be a shelf and no true minimum.", "top_above_the_reactants_eV": {"rev-vdW-DF2": 0.53, "r²SCAN+rVV10": 0.48, "optB88-vdW": 0.51, "RPBE": 0.69, "range": "0.21 eV, 38% of their mean size (0.05 eV without RPBE)"}, "top_above_the_free_molecule_eV": {"rev-vdW-DF2": 0.33, "r²SCAN+rVV10": 0.21, "optB88-vdW": 0.26, "RPBE": 0.8, "range": "0.59 eV, 148% of their mean size (0.12 eV without RPBE)", "signs": "agree"}, "reaction_energy_eV": {"rev-vdW-DF2": -2.71, "r²SCAN+rVV10": -3.08, "optB88-vdW": -2.71, "RPBE": -2.46, "range": "0.62 eV, 23% of their mean size (0.37 eV without RPBE)", "signs": "agree"}, "rates": {"about": "By transition-state theory, at kT/h over the highest in free energy of the top and the two sides, with no tunnelling, diffusion or count of equivalent paths. Where two fragments meet, a constant is per site, and is to be multiplied by both coverages. The adsorbate's atoms vibrate harmonically on a rigid slab, with imaginary modes and those under 50 cm⁻¹ raised to that, which understates the entropy of what is loosely bound.", "°C": [200, 300, 400], "forward": {"rev-vdW-DF2_zero_point_change_to_the_top_eV": -0.09, "rev-vdW-DF2_prefactor_over_the_top_at_300_°C_per_s": "1.7e+12", "log10_rate_constant_per_s": {"rev-vdW-DF2": [7.5, 8.4, 9.0], "r²SCAN+rVV10": [8.0, 8.8, 9.4], "optB88-vdW": [7.7, 8.5, 9.1], "RPBE": [5.8, 7.0, 7.8], "range": [2.2, 1.8, 1.6], "range_without_RPBE": [0.5, 0.4, 0.4]}}, "backward": {"rev-vdW-DF2_zero_point_change_to_the_top_eV": -0.05, "rev-vdW-DF2_prefactor_over_the_top_at_300_°C_per_s": "1.9e+14", "log10_rate_constant_per_s": {"rev-vdW-DF2": [-19.9, -13.8, -9.6], "r²SCAN+rVV10": [-23.3, -16.7, -12.0], "optB88-vdW": [-19.6, -13.6, -9.4], "RPBE": [-18.9, -13.0, -8.9], "range": [4.4, 3.7, 3.1], "range_without_RPBE": [3.7, 3.1, 2.6]}}, "from_the_gas": {"about": "Of an ideal gas that is trapped at every collision, and then either leaves or takes this step, on 15 sites a nm².", "collisions_per_site_and_s_at_10_Pa": [14000.0, 13000.0, 12000.0], "log10_chance_per_collision": {"rev-vdW-DF2": [-4.9, -4.2, -3.6], "r²SCAN+rVV10": [-3.6, -3.1, -2.7], "optB88-vdW": [-4.2, -3.6, -3.1], "RPBE": [-9.9, -8.3, -7.2], "range": [6.3, 5.2, 4.5], "range_without_RPBE": [1.3, 1.1, 0.9]}}}, "in_rev-vdW-DF2": {"apart": {"CH3F*": "no bond to the slab", "CH3*": "C to 1 Si", "F*": "F to 1 Si"}, "along_the_path": {"before": {"eV_against_the_top_on_the_structures_mesh": -0.53, "parting_C1–F5_Å": 1.41, "bonded": "no bond to the slab"}, "top": {"eV_against_the_top_on_the_structures_mesh": 0.0, "parting_C1–F5_Å": 1.87, "bonded": "F to 1 Si"}, "after": {"eV_against_the_top_on_the_structures_mesh": -2.1, "parting_C1–F5_Å": 3.02, "bonded": "C to 1 Ni; F to 1 Si"}}, "at_the_top": {"bonds_to_the_slab_Å": {"F5–Si(s)": [1.77]}, "own_bonds_Å": {"C1–H2": 1.09, "C1–H3": 1.09, "C1–H4": 1.09}, "bader_charge_e": -0.43, "bader_charges_e": {"C1": 0.1, "H2": 0.09, "H3": 0.08, "H4": 0.09, "F5": -0.78}, "work_function_eV": {"clean": 5.01, "with_it": 4.36}, "moment_of_the_cell_μB": 0.38, "largest_move_of_a_slab_atom_Å": 0.09, "wavenumbers_cm-1": "384i 10 40 62 129 144 366 715 728 1054 1369 1369 3017 3186 3208", "structure_Å": "C1 0.00 0.00 3.07; H2 0.82 -0.69 3.24; H3 0.23 0.98 2.66; H4 -0.90 -0.11 3.67; F5 -0.72 -0.83 1.56; Si(s) 0.03 -0.61 -0.03"}}, "notes": ["In RPBE the reactant lies above the free molecule at this structure, so that method's rates here mean little.", "The top's structure and vibrations were found without spin. Its single point has spin, which lowers it by 0.03 eV in rev-vdW-DF2.", "No barrier was sought between the gas and its adsorbed state."], "doubts": ["Some of these results are doubtful; see the notes after them."], "notes_on_the_results": {"doubts": ["The top has a force of 0.49 eV/Å in the run that gave its energy."]}, "run_times": ["a search for a fragment's poses with the learned potential PET-MAD (85 atoms): 281 s on 16 vCPUs (Intel Xeon).", "a search for a step's saddles with the learned potential PET-MAD (85 atoms): 2,405 s on 16 vCPUs (Intel Xeon).", "rev-vdW-DF2 search for a saddle and its ends in our DFT code, with the learned potential PET-MAD choosing the steps (85 atoms): 1,014 s on 16 vCPUs (AMD EPYC).", "rev-vdW-DF2 relaxation of a slab in our DFT code (80 atoms): 40 s on 16 vCPUs (Intel Xeon).", "rev-vdW-DF2 single point on a slab in our DFT code, with a search for lower electronic states, 3 runs (80 to 85 atoms): 25 to 407 s each on 16 vCPUs (AMD EPYC, Intel Xeon).", "r²SCAN+rVV10 single point on a slab in our DFT code, with a search for lower electronic states, 2 runs (80 to 85 atoms): 243 to 1,024 s each on 16 vCPUs (Intel Xeon).", "optB88-vdW single point on a slab in our DFT code, with a search for lower electronic states, 2 runs (80 to 85 atoms): 48 to 310 s each on 16 vCPUs (AMD EPYC, Intel Xeon).", "RPBE single point on a slab in our DFT code, with a search for lower electronic states, 2 runs (80 to 85 atoms): 28 to 147 s each on 16 vCPUs (AMD EPYC).", "searches for saddles and their ends with a learned potential, and not DFT (85 atoms): 39 s on one shared H100.", "rev-vdW-DF2 force constants of an adsorbate by finite differences in our DFT code (85 atoms): 1,209 s on 16 vCPUs (Intel Xeon)."]}